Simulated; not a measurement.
{"formula": "VCrO3", "space_group": "R-3c", "property": "random alloy", "of": {"alloy": "(V1-xCrx)2O3", "x": 0.5}, "method": {"name": "r²SCAN+U (U = 1 eV on V and 1 eV on Cr) on a special quasirandom cell of 60 atoms, at 0 K and without the entropy of mixing; the gap is HSE06's without spin–orbit coupling, from that cell's highest filled level to its lowest empty one", "program": "The DFT code, and icet 4.0 for the arrangement", "known_error": "In our tests on 44 magnetic insulators of 3d metals, HSE06 missed the measured gap, mostly an edge of absorption, by 0.7 eV on average, and was usually too wide."}, "notes": ["The gap is that of one small arrangement, whose outermost levels may lie on a few atoms, so it can differ in a larger cell.", "r²SCAN+U can choose the wrong magnetic order for an end member, or give one to a crystal that really has none.", "The distances are means over each shared site's 6 nearest atoms.", "The formation energy is relative to V's fitted energy, Cr's fitted energy and O₂'s fitted energy."], "caution": "Some of these results are doubtful; see the notes after them.", "structure": {"cell": {"a": 4.999, "c": 13.775}, "sites": [[{"V": 0.5, "Cr": 0.5}, "12c", 0, 0, 0.1508], ["O", "18e", 0.305, 0, 0.25]], "relaxed_in": "r²SCAN+U", "starting_structure": "one between the relaxed V2O3 and Cr2O3, both begun in the structure of V2O3, which is a measured one from the Crystallography Open Database"}, "values": {"band_gap_eV": 2.62, "mixing_energy_meV_per_atom": 9.0, "interaction_parameter_eV_per_shared_site": 0.09, "formation_energy_eV_per_atom": -2.437, "net_spin_moment_μB_per_atom": 0.0, "mean_sizes_of_spin_moments_in_atomic_spheres_μB": {"V": 1.47, "Cr": 2.4}, "density_g_per_cm3": 5.04, "volume_Å3_per_atom": 9.94, "volume_above_vegards_law_percent": 0.1, "mean_nearest_neighbour_distances_Å": {"V–O": 2.02, "Cr–O": 2.0}}, "ground_state": {"method": "r²SCAN+U", "program": "dft", "energy_above_hull_meV_per_atom": 9}, "notes_on_the_results": {"notes": ["The cell's spins were started in the antiferromagnetic order that was found for Cr2O3, with its ions' orbitals filled as in the end members. No other start was tried, so a lower state may exist, and a real alloy's spins may be disordered. The mixing energy is taken from each end member's own lowest state, which for V2O3 is antiferromagnetic.", "The structure is the supercell's average, in V2O3's symmetry, and the atoms lie up to 0.04 Å from its sites. A learned potential took the relaxation's first steps, and DFT finished it.", "Another structure of this formula, one from the Materials Project in space group C2, lies 2 meV per atom below the crystal, which counts as a tie, and has nearly the same volume."]}, "run_times": {"this_property": ["r²SCAN+U single point, 13 runs: from 5 s (10 atoms, 320 k-points, light settings) to 16 s (10 atoms, 108 k-points, spin-polarised) on 4 vCPUs, summing to 2.4 min.", "r²SCAN+U single point, 12 runs (spin-polarised): from 6 s (20 atoms, 200 k-points, light settings) to 26 s (20 atoms, 160 k-points, light settings) on 16 vCPUs, summing to 2.5 min.", "r²SCAN+U search for the lowest filling of the orbitals, 3 runs (spin-polarised, light settings): from 11 s (20 atoms, 18 k-points) to 63 s (10 atoms, 3×3×3 k-mesh) on 4 vCPUs, summing to 97 s.", "r²SCAN+U relaxation (10 atoms, 432 k-points, spin-polarised, 5 steps): 16 s on 4 vCPUs (Intel Xeon 6975P-C).", "r²SCAN+U relaxation, 4 runs (spin-polarised): from 18 s (20 atoms, 90 k-points, 10 steps) to 31 s (20 atoms, 90 k-points, 12 steps) on 16 vCPUs (AMD EPYC), summing to 98 s.", "r²SCAN+U single point with band energies, 5 runs (20 atoms, 200 k-points, spin-polarised): from 7 s (bands at 8 k-points) to 27 s (bands at 198 k-points) on 16 vCPUs (AMD EPYC), summing to 78 s.", "The learned potential PET-OMat, first guess at the structure, which DFT may not use (20 atoms): 7 s on 4 vCPUs (AMD EPYC).", "r²SCAN+U single point, 15 runs: from 14 s (20 atoms, 60 k-points, light settings) to 42 s (20 atoms, 60 k-points, spin-polarised, light settings) on 4 vCPUs (Intel Xeon), summing to 6.8 min.", "r²SCAN+U single point, 24 runs (spin-polarised): from 8 s (20 atoms, 72 k-points, light settings) to 12 min (60 atoms, 72 k-points) on 16 vCPUs (Intel Xeon), summing to 18 min.", "r²SCAN+U relaxation, 7 runs (spin-polarised): from 10 s (20 atoms, 60 k-points, 6 steps) to 4.0 min (60 atoms, 36 k-points, 3 steps) on 16 vCPUs (Intel Xeon), summing to 6.0 min.", "r²SCAN+U single point with band energies, 4 runs (spin-polarised): from 17 s (10 atoms, 432 k-points, bands at 92 k-points) to 15 min (60 atoms, 72 k-points, bands at 86 k-points) on 16 vCPUs (Intel Xeon), summing to 31 min.", "r²SCAN+U single point with band energies (10 atoms, 432 k-points, bands at 40 k-points, spin-polarised): 25 s on 4 vCPUs (Intel Xeon).", "The learned potential PET-OMat, relaxations of the shaken end members, with the choice of their supercell (60 atoms): 24 s on 4 vCPUs (AMD EPYC).", "icet and the learned potential PET-OMat, search for a special quasirandom structure, and its relaxation to start DFT from (60 atoms): 21 s on 4 vCPUs (AMD EPYC).", "r²SCAN+U relaxation, unconverged (60 atoms, 36 k-points, spin-polarised, 6 steps): 14 min on 16 vCPUs (Intel Xeon).", "HSE06 single point with band energies (60 atoms, 12 k-points, bands at 5 k-points, spin-polarised): 2.6 min on 32 vCPUs (AMD EPYC).", "Together these used 22 vCPU-hours.", "Its runs, timed or not, include those on its pure end members."]}}